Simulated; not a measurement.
{"material": "amorphous Zr₅₃B₂₅Nb₂₂", "nominal_atomic_percent": {"B": 25.0, "Nb": 22.0, "Zr": 53.0}, "how_its_cells_were_made": "The learned potential PET-MAD-S 1.6 cooled 6 melts of about 100 atoms (starting temperature 4000 to 4200 K) at 110 to 120 K/ps, with its pressure corrected to DFT's, to 45% of their starting temperature, and then to 300 K in a few ps. VASP, in r²SCAN at one k-point, without spin, then relaxed each glass's atoms and volume at 0 K. So fast a quench leaves more disorder than a real glass has, and the composition may really crystallise or unmix.", "cell": "Number 3 of 6. One cell's values scatter about the glass's.", "atoms_in_the_cell": {"B": 24, "Nb": 22, "Zr": 52}, "structure": {"method": "A learned potential's quench, relaxed in r²SCAN by VASP.", "cubic_cell_side_angstrom": 12.092, "positions_angstrom": {"B": [[8.74, 3.68, 9.57], [5.32, 1.47, 11.6], [11.9, 1.56, 9.71], [5.54, 5.31, 4.24], [11.41, 0.39, 11.05], [9.15, 7.97, 10.92], [9.47, 0.07, 3.8], [7.94, 7.36, 9.86], [4.48, 11.94, 5.79], [5.45, 7.02, 4.09], [11.51, 5.06, 6.49], [2.1, 7.1, 0.09], [6.06, 11.67, 8.66], [0.27, 11.04, 5.41], [12.01, 3.25, 10.29], [3.39, 4.07, 10.27], [10.76, 3.06, 2.55], [8.39, 1.61, 0.66], [7.83, 7.31, 8.14], [5.06, 4.24, 10.36], [1.74, 10.6, 6.15], [3.42, 10.5, 5.66], [11.01, 6.68, 6.16], [6.25, 8.46, 4.58]], "Nb": [[5.5, 11.21, 0.88], [0.96, 1.81, 11.81], [1.8, 10.34, 3.7], [6.68, 0.1, 6.61], [0.19, 8.64, 5.57], [7.17, 9.23, 11.6], [10.38, 7.52, 4.04], [6.99, 3.19, 11.28], [1.94, 2.58, 9.13], [3.64, 8.34, 4.33], [1.06, 11.61, 9.9], [1.64, 5.34, 1.42], [11.66, 3.84, 0.44], [6.15, 1.64, 1.49], [1.38, 5.11, 10.67], [0.9, 3.29, 2.98], [10.08, 10.98, 6.01], [6.2, 4.2, 2.22], [8.67, 2.07, 3.19], [2.51, 0.57, 4.95], [9.85, 2.12, 10.92], [10.72, 1.13, 1.26]], "Zr": [[2.12, 8.46, 10.11], [7.77, 6.21, 3.66], [6.87, 5.11, 9.02], [7.73, 2.04, 8.34], [9.21, 1.6, 5.86], [2.51, 0.74, 2.18], [3.28, 11.64, 7.89], [5.54, 7.78, 9.12], [4.84, 10.24, 10.18], [8.85, 3.94, 1.23], [1.22, 3.49, 6.13], [10.18, 7.74, 8.68], [7.91, 9.81, 8.83], [5.57, 9.8, 6.66], [5.84, 1.24, 4.22], [7.25, 0.16, 10.83], [3.85, 3.43, 3.67], [0.82, 5.99, 4.55], [0.86, 8.08, 2.32], [3.5, 5.72, 5.58], [6.23, 8.43, 2.1], [6.76, 3.68, 5.59], [11.69, 1.08, 4.1], [8.77, 8.33, 6.07], [10.94, 10.33, 3.24], [8.35, 11.39, 1.55], [10.09, 0.12, 8.75], [10.9, 3.33, 8.19], [9.02, 5.45, 6.94], [3.78, 3.28, 0.35], [0.13, 9.93, 8.01], [9.36, 8.32, 1.27], [7.84, 10.41, 4.21], [3.72, 5.24, 8.34], [3.41, 9.13, 0.93], [4.2, 6.3, 11.34], [4.06, 2.35, 6.56], [10.38, 4.2, 4.61], [9.87, 5.38, 10.64], [4.91, 2.02, 9.39], [0.46, 0.73, 7.17], [10.9, 5.82, 2.07], [3.3, 0.22, 11.45], [2.85, 8.48, 7.15], [0.57, 10.86, 0.62], [0.71, 6.36, 7.95], [7.18, 6.28, 12.04], [4.03, 6.23, 2.32], [10.11, 10.34, 11.1], [6.13, 6.69, 6.38], [11.77, 7.58, 11.54], [4.86, 10.72, 3.67]]}}, "density": {"method": "The volume that VASP's r²SCAN gave after the learned potential's quench.", "known_error": "Against 31 measured amorphous metals it was 3% high on average, and its root-mean-square error in a change was 9%.", "g_per_cm3": 6.62}, "resistivity": {"method": "Calculated by the Kubo–Greenwood formula, in r²SCAN without spin, by our plane-wave PAW DFT code, at 500 eV on a shifted 3×3×3 mesh. The formula's delta function is broadened to a half-width of 0.1 eV at 1/e of its height. The conductivity is averaged over the axes. The structure is VASP's relaxed one, with no thermal motion, so the temperature enters only by the Fermi function. Spin–orbit coupling, localisation beyond the cell, and a real sample's impurities, voids and surfaces are left out.", "known_error": "It narrowly missed our bar on 93 measured amorphous metals with under 40% of Mn, Fe and Co. It was about 10% low on average, and the root-mean-square error of the logarithm was 26% (32% among films), against 53% for one constant. By a split made afterwards, the 71 that are based on transition metals give 21% against 28%, with 83% of clearly different pairs in the right order, where our bar is 85%. All ten that measure over 300 µΩ cm came out at 0.4 to 0.7 of that. Only one of the 93 held nitrogen, and none was a boride or phosphide of an early transition metal.", "at_300_k_microohm_cm": 160.0, "at_other_broadenings_microohm_cm": {"0.05 eV": 175.0, "0.2 eV": 160.0, "0.4 eV": 158.0}, "notes_on_the_results": {"cautions": ["Among the checked alloys that were calculated at 100 to 200 µΩ cm, one constant did as well as this method (22%), so a small difference from another such alloy may not be real."]}}, "density_of_states": {"method": "Our sums over the same levels, in r²SCAN without spin, by our plane-wave PAW DFT code, each broadened by exp(−x²/s²) with s = 0.15 eV, and counting both spins.", "known_error": "It wasn't checked against measurements. A measured Sommerfeld coefficient is larger than the bare one, by the electrons' coupling to vibrations and spins.", "at_the_fermi_level_per_ev_and_atom": 0.81}, "run_times": ["r²SCAN ground state and Kubo–Greenwood sums in our DFT code (98 atoms): 232 s on 16 vCPUs (AMD EPYC)."]}